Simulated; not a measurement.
{"formula": "Mg2CdZn2S5", "space_group": "I-4m2", "property": "electronic permittivity and Born charges", "method": {"name": "HSE06 perturbation theory, with the ions held, on the structure from r²SCAN", "program": "dft", "known_error": "In our tests of HSE06 on 19 crystals without moments, the electronic permittivity was typically 2% from the measured one, and at worst 35% too low."}, "notes": ["Those differ slightly, which adds to the error of any difference between the runs, and can by itself fail a check.", "The indices and the reflectance, at normal incidence, hold well below the gap and above the vibrations, and the polarisability is by Clausius and Mossotti's relation. A single permittivity is a mean over directions, and the single index and the reflectance follow from the mean electronic permittivity. The principal indices are listed lowest first, and the birefringence is their spread.", "Tensors have x along a and y in the plane of a and b, and a Born tensor is that of the atom at its site's listed position, with a row for each direction of the field. An element's sites are numbered in the structure's order.", "The structure's stability wasn't tested in HSE06.", "The remaining notes are on the crystal's structure and ground state.", "The gap in r²SCAN is typically 20 to 30% too narrow, by our tests."], "caution": "Some of these results are doubtful; see the notes after them.", "values": {"electronic_permittivity": 4.53, "refractive_index": 2.13, "principal_refractive_indices": [2.121, 2.133, 2.133], "birefringence": 0.012, "reflectance_below_the_gap": 0.13, "electronic_polarisability_Å3_per_formula_unit": 28.2, "electronic_permittivity_tensor": [[4.55, 0, 0], [0, 4.55, 0], [0, 0, 4.5]], "born_charges_e": [{"site": "Mg", "mean": 1.95, "tensor": [[1.8, 0, 0], [0, 1.85, 0], [0, 0, 2.2]]}, {"site": "Cd", "mean": 2.09, "tensor": [[2.09, 0, 0], [0, 2.09, 0], [0, 0, 2.08]]}, {"site": "Zn", "mean": 2.0, "tensor": [[2.13, 0, 0], [0, 2.12, 0], [0, 0, 1.76]]}, {"site": "S1", "mean": -1.96, "tensor": [[-2.08, 0, 0], [0, -2.08, 0], [0, 0, -1.73]]}, {"site": "S2", "mean": -2.01, "tensor": [[-1.83, 0, 0], [0, -2.08, 0], [0, 0, -2.13]]}, {"site": "S3", "mean": -2.01, "tensor": [[-2.22, 0, 0], [0, -1.8, 0], [0, 0, -2.0]]}]}, "structure": {"cell": {"a": 3.943, "c": 28.148}, "sites": [["Mg", "4e", 0, 0, 0.3931], ["Cd", "2a", 0, 0, 0], ["Zn", "4e", 0, 0, 0.2041], ["S", "2c", 0, 0.5, 0.25], ["S", "4f", 0, 0.5, 0.0562], ["S", "4f", 0, 0.5, 0.6581]], "relaxed_in": "r²SCAN", "starting_structure": "a calculated one, made by putting other elements into a structure from the Materials Project or the Crystallography Open Database and relaxing it with the learned potential PET-OMat"}, "ground_state": {"method": "r²SCAN", "program": "dft", "energy_above_hull_meV_per_atom": 26, "magnetic_order": "none"}, "notes_on_the_results": {"notes": ["The field's k-mesh was a little too coarse. So HSE06's response is corrected by two thirds of the change that r²SCAN shows from that mesh to a converged one, since HSE06's electronic permittivity changed by about that share in our tests. Uncorrected, the mean electronic permittivity is 4.46."]}, "run_times": {"this_property": ["HSE06 single point (10 atoms, 25 k-points): 15 s on 16 vCPUs (AMD EPYC).", "HSE06 DFPT permittivity and Born charges with their ground state (10 atoms, 25 k-points): 7.4 min on 16 vCPUs (AMD EPYC).", "r²SCAN DFPT permittivity and Born charges with their ground state (10 atoms, 25 k-points): 62 s on 4 vCPUs (AMD EPYC).", "r²SCAN DFPT permittivity and Born charges with their ground state (10 atoms, 81 k-points, further k-points of its own for the field's response): 18 s on 16 vCPUs (AMD EPYC).", "Together these used 2.2 vCPU-hours."]}}